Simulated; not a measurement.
{"material": "amorphous Si₀.₆Ca₀.₄O₁.₁₆N₀.₂₉ on SiGe", "family": "amorphous insulators on silicon, germanium and other cubic channels", "design": {"channel": "SiGe", "host": "Si", "guest": "Ca", "share": 0.4, "nitrogen": 0.2}, "what": "one periodic stack of amorphous Si₀.₆Ca₀.₄O₁.₁₆N₀.₂₉ and SiGe(001), with two interfaces", "formula": "Ca22Ge44N18O77Si77", "method": "A stack is periodic, with two abrupt interfaces on SiGe(001), and has no native oxide, interlayer, hydrogen or fixed charge. The insulator has just enough extra anions to take the electrons of the faces' cut bonds. The channel is an unstrained, ordered cell of eight atoms, and not a random alloy. The insulator was melted and quenched between the faces by the learned potential PET-MAD, with every mass set to 25 u, under restraints that keep the channel whole, its back bonds free of anions, the anions apart and the film unpolarised. Then r²SCAN relaxed it for up to about eight steps at one k-point, with the channel's inner planes held, and lined up the two sides by the potentials at their atoms. The insulator's edges are medians over 6 cells of the glass alone, which PET-MAD quenched and r²SCAN relaxed. They are from PBE0 with 1/ε∞ of exact exchange, in one snapshot of PET-MAD's zero-point and 300 K vibrations. The channel's edges are HSE06's at r²SCAN's lattice, with the valence edge raised as spin–orbit coupling raises r²SCAN's. The code is our DFT code, but for the channel's lattice and spin–orbit shift and the glass's ε∞, which are VASP's.", "check_against_measurements": {"summary": "This method failed its check, against internal photoemission from one group on 12 channels and photoemission from seven groups on silicon. Between channels, a change in the insulator's conduction edge over the channel's valence edge was 0.68 eV off (root mean square), where 0.5 was allowed and predicting no change gives 0.70. A change of insulator was 0.69 eV off for electrons, against 0.64, and 0.87 for holes, against 0.92. Without silica, both were about twice as far off as predicting no change. Against internal photoemission, the conduction edges of insulators other than silica lay 0.5 eV too low on silicon, on average, and 0.5 eV too high on germanium. Barriers for holes were 0.7 eV too high on average, and Al₂O₃'s and HfO₂'s on silicon 0.9 to 2.3 eV too high. Nine of the alloy channels weren't compared, SiGe among them. The channel's gap, which the barrier for electrons subtracts, is unchecked, as are the density, the permittivity and the bonds.", "properties": {}}, "caveats": ["The potential feels no long-range field, and it sets where the ions near the interface end up, and so the interface's dipole. Melting eight pairs again in r²SCAN moved their mean barriers by up to 0.7 eV, and the standard errors leave that out.", "A stack has a gap if r²SCAN gives it over 0.3 eV at its one k-point. The others are averaged in, and the mean is unsound if they are the majority.", "By our own rule, a cell is partly crystallised if its cations' strongest Bragg peak is over half a perfect crystal's. Glassy ones have 0.15 to 0.4 of it, and some lie between.", "The hybrid's gaps of these glasses can miss those of real films by about 2 eV either way. Silica's is 9.9 eV against a measured 8.9 (Afanas'ev and Stesmans, 2000)."], "this_stack": {"electron_barrier_ev": null, "hole_barrier_ev": null, "r2scan_gap_at_one_k_point_ev": 0.084}, "mean_of_all_stacks": {"electron_barrier_ev": null, "hole_barrier_ev": null, "percent_with_a_gap": 30.0}, "partly_crystallised": false, "strongest_bragg_peak_of_the_cations": 0.17, "mean_atom_of_the_channel_faces": {"bonds_to_insulator_anions": 1.875, "bonds_to_insulator_cations": 0.125, "bonds_along_the_face": 0.125, "share_with_under_four_bonds": 0.062}, "largest_force_left_ev_angstrom": 0.108, "quench_ps": 13.8, "structure_from_learned_potential": {"lattice_angstrom": [[11.106, 0.0, 0.0], [0.0, 11.106, 0.0], [0.0, 0.0, 32.581]], "sites_fractional": [["Si", 0.0103, 0.0068, 0.4214], ["Ge", 0.2096, 0.2186, 0.4125], ["Si", 0.0782, 0.528, 0.4403], ["Ge", 0.2446, 0.7681, 0.4304], ["Si", 0.5205, 0.0064, 0.439], ["Ge", 0.7159, 0.2403, 0.4245], ["Si", 0.5168, 0.5076, 0.4348], ["Ge", 0.7942, 0.7956, 0.4296], ["Si", 0.1079, 0.3904, 0.3817], ["Ge", 0.3841, 0.1077, 0.3863], ["Si", 0.1276, 0.879, 0.3796], ["Ge", 0.3838, 0.6306, 0.3895], ["Si", 0.612, 0.3856, 0.3832], ["Ge", 0.8749, 0.13, 0.3841], ["Si", 0.6273, 0.8846, 0.3885], ["Ge", 0.8951, 0.626, 0.3879], ["Si", 0.9983, 0.2535, 0.3407], ["Ge", 0.252, 0.002, 0.3393], ["Si", 0.003, 0.7499, 0.3404], ["Ge", 0.2537, 0.5058, 0.3427], ["Si", 0.4998, 0.2472, 0.3426], ["Ge", 0.7454, 0.0035, 0.3417], ["Si", 0.5066, 0.7529, 0.3444], ["Ge", 0.7516, 0.5082, 0.3436], ["Si", 0.1223, 0.125, 0.2983], ["Ge", 0.3778, 0.375, 0.2983], ["Si", 0.1223, 0.625, 0.2983], ["Ge", 0.3778, 0.875, 0.2983], ["Si", 0.6223, 0.125, 0.2983], ["Ge", 0.8778, 0.375, 0.2983], ["Si", 0.6223, 0.625, 0.2983], ["Ge", 0.8778, 0.875, 0.2983], ["Si", 0.0027, 0.0, 0.2557], ["Ge", 0.2472, 0.25, 0.2557], ["Si", 0.0027, 0.5, 0.2557], ["Ge", 0.2472, 0.75, 0.2557], ["Si", 0.5027, 0.0, 0.2557], ["Ge", 0.7472, 0.25, 0.2557], ["Si", 0.5027, 0.5, 0.2557], ["Ge", 0.7472, 0.75, 0.2557], ["Si", 0.1223, 0.375, 0.213], ["Ge", 0.3778, 0.125, 0.213], ["Si", 0.1223, 0.875, 0.213], ["Ge", 0.3778, 0.625, 0.213], ["Si", 0.6223, 0.375, 0.213], ["Ge", 0.8778, 0.125, 0.213], ["Si", 0.6223, 0.875, 0.213], ["Ge", 0.8778, 0.625, 0.213], ["Si", 0.0027, 0.25, 0.1704], ["Ge", 0.2472, 0.0, 0.1704], ["Si", 0.0027, 0.75, 0.1704], ["Ge", 0.2472, 0.5, 0.1704], ["Si", 0.5027, 0.25, 0.1704], ["Ge", 0.7472, 0.0, 0.1704], ["Si", 0.5027, 0.75, 0.1704], ["Ge", 0.7472, 0.5, 0.1704], ["Si", 0.1223, 0.125, 0.1278], ["Ge", 0.3778, 0.375, 0.1278], ["Si", 0.1223, 0.625, 0.1278], ["Ge", 0.3778, 0.875, 0.1278], ["Si", 0.6223, 0.125, 0.1278], ["Ge", 0.8778, 0.375, 0.1278], ["Si", 0.6223, 0.625, 0.1278], ["Ge", 0.8778, 0.875, 0.1278], ["Si", 0.007, 0.9907, 0.0867], ["Ge", 0.2529, 0.251, 0.0861], ["Si", 0.0011, 0.5025, 0.0821], ["Ge", 0.259, 0.7354, 0.0858], ["Si", 0.5058, 0.9949, 0.0868], ["Ge", 0.7542, 0.2486, 0.0852], ["Si", 0.5111, 0.488, 0.0839], ["Ge", 0.7536, 0.7468, 0.0821], ["Si", 0.1218, 0.3647, 0.0431], ["Ge", 0.396, 0.1328, 0.0461], ["Si", 0.1303, 0.8607, 0.0472], ["Ge", 0.3775, 0.5973, 0.0407], ["Si", 0.6396, 0.3728, 0.0387], ["Ge", 0.8781, 0.1114, 0.0456], ["Si", 0.6164, 0.87, 0.0419], ["Ge", 0.8891, 0.6332, 0.0339], ["Si", 0.0199, 0.217, 0.0053], ["Ge", 0.2392, 0.0184, 0.0126], ["Si", 0.0599, 0.7335, 0.9929], ["Ge", 0.2305, 0.4813, 0.9892], ["Si", 0.5566, 0.2069, 0.0014], ["Ge", 0.7125, 0.0328, 0.0039], ["Si", 0.506, 0.7221, 0.0025], ["Ge", 0.7346, 0.5263, 0.9882], ["O", 0.2394, 0.7716, 0.5499], ["O", 0.6869, 0.1954, 0.6608], ["O", 0.7454, 0.0484, 0.6032], ["N", 0.4436, 0.447, 0.4736], ["Ca", 0.4072, 0.0231, 0.7022], ["Ca", 0.7025, 0.7918, 0.8252], ["Ca", 0.3934, 0.6148, 0.5402], ["O", 0.8883, 0.5187, 0.6181], ["O", 0.0539, 0.4351, 0.5687], ["Si", 0.8376, 0.631, 0.9102], ["O", 0.0938, 0.5259, 0.8078], ["Si", 0.0288, 0.2411, 0.7619], ["O", 0.9103, 0.3309, 0.7697], ["Ca", 0.9444, 0.3692, 0.9126], ["O", 0.0799, 0.8843, 0.7833], ["Si", 0.5348, 0.3078, 0.5726], ["O", 0.3708, 0.2463, 0.888], ["N", 0.2973, 0.621, 0.685], ["O", 0.9213, 0.9093, 0.4452], ["Si", 0.3757, 0.8789, 0.9376], ["O", 0.0794, 0.7435, 0.6726], ["O", 0.0629, 0.8401, 0.9615], ["Si", 0.1458, 0.6067, 0.6805], ["Si", 0.1149, 0.1422, 0.6717], ["O", 0.5184, 0.2384, 0.5276], ["O", 0.4913, 0.9463, 0.4829], ["O", 0.7169, 0.9147, 0.885], ["Si", 0.1056, 0.7989, 0.5655], ["N", 0.2799, 0.7608, 0.8147], ["O", 0.4938, 0.7702, 0.6648], ["O", 0.02, 0.8742, 0.5358], ["O", 0.5829, 0.6787, 0.529], ["O", 0.2966, 0.8915, 0.7436], ["O", 0.609, 0.6351, 0.9846], ["N", 0.7639, 0.7597, 0.483], ["Ca", 0.2556, 0.3376, 0.7182], ["O", 0.2357, 0.4031, 0.8554], ["O", 0.2652, 0.4289, 0.5279], ["N", 0.6031, 0.431, 0.6598], ["Si", 0.5052, 0.23, 0.908], ["O", 0.2461, 0.3166, 0.5959], ["Si", 0.467, 0.4589, 0.7835], ["Si", 0.3151, 0.1938, 0.6179], ["Si", 0.5479, 0.2287, 0.7477], ["O", 0.9443, 0.9492, 0.8959], ["O", 0.9842, 0.5062, 0.4761], ["Ca", 0.684, 0.5658, 0.5914], ["O", 0.2159, 0.0366, 0.5105], ["Si", 0.3616, 0.7186, 0.651], ["Si", 0.1423, 0.8675, 0.6551], ["O", 0.3129, 0.4638, 0.778], ["Si", 0.3495, 0.8584, 0.8486], ["O", 0.5209, 0.8783, 0.5859], ["O", 0.5073, 0.4492, 0.5722], ["O", 0.0954, 0.8816, 0.6082], ["Si", 0.228, 0.8819, 0.7871], ["Ca", 0.9441, 0.0059, 0.7307], ["Ca", 0.6383, 0.5079, 0.8641], ["O", 0.7512, 0.5716, 0.7099], ["Si", 0.9452, 0.8173, 0.7839], ["Si", 0.6981, 0.214, 0.869], ["O", 0.2495, 0.416, 0.9381], ["N", 0.5203, 0.5198, 0.74], ["O", 0.9354, 0.7059, 0.814], ["O", 0.9516, 0.2953, 0.9731], ["O", 0.8367, 0.7613, 0.9357], ["Si", 0.2421, 0.3212, 0.8981], ["O", 0.151, 0.3071, 0.7821], ["O", 0.1252, 0.5389, 0.635], ["Si", 0.5745, 0.959, 0.8857], ["Ca", 0.9296, 0.5513, 0.7655], ["N", 0.1006, 0.2452, 0.525], ["O", 0.1217, 0.116, 0.9903], ["O", 0.4863, 0.3089, 0.7869], ["O", 0.1305, 0.2323, 0.9012], ["N", 0.2628, 0.1788, 0.6666], ["Si", 0.7138, 0.0502, 0.6528], ["O", 0.8267, 0.2093, 0.8894], ["O", 0.2879, 0.0816, 0.5895], ["O", 0.2991, 0.9802, 0.9637], ["O", 0.103, 0.675, 0.4399], ["N", 0.6027, 0.1343, 0.45], ["O", 0.889, 0.2097, 0.5678], ["O", 0.272, 0.2563, 0.4677], ["Si", 0.1664, 0.3475, 0.5543], ["Si", 0.6284, 0.1926, 0.4975], ["Si", 0.8286, 0.9005, 0.9205], ["O", 0.5891, 0.972, 0.657], ["Si", 0.5592, 0.2822, 0.6618], ["O", 0.2776, 0.9835, 0.8217], ["O", 0.7308, 0.2902, 0.4807], ["Ca", 0.3797, 0.4645, 0.63], ["O", 0.998, 0.1221, 0.7864], ["Si", 0.7578, 0.1572, 0.5705], ["O", 0.2129, 0.4791, 0.452], ["Si", 0.1957, 0.4284, 0.8082], ["N", 0.5806, 0.1142, 0.8805], ["O", 0.0328, 0.1663, 0.6318], ["O", 0.2865, 0.8488, 0.6523], ["N", 0.4762, 0.2495, 0.7033], ["N", 0.4673, 0.2494, 0.6173], ["Ca", 0.6441, 0.8801, 0.5289], ["O", 0.7016, 0.0973, 0.5281], ["O", 0.1054, 0.9874, 0.6809], ["O", 0.0823, 0.5297, 0.7152], ["N", 0.5021, 0.2434, 0.9572], ["O", 0.7852, 0.9855, 0.9579], ["Si", 0.5774, 0.842, 0.6296], ["O", 0.6051, 0.323, 0.8843], ["Ca", 0.898, 0.3741, 0.5175], ["O", 0.5118, 0.9343, 0.9301], ["O", 0.0305, 0.6703, 0.5739], ["O", 0.6985, 0.7613, 0.6255], ["Ca", 0.8909, 0.3052, 0.6391], ["O", 0.7495, 0.4501, 0.8071], ["Si", 0.626, 0.5026, 0.7051], ["O", 0.4915, 0.5394, 0.8225], ["O", 0.8163, 0.9922, 0.6797], ["O", 0.772, 0.5432, 0.5258], ["Ca", 0.8401, 0.732, 0.6769], ["O", 0.6362, 0.5757, 0.4535], ["O", 0.7336, 0.2116, 0.8194], ["Ca", 0.3654, 0.6794, 0.7532], ["O", 0.9706, 0.5833, 0.8979], ["O", 0.1362, 0.6125, 0.9814], ["Ca", 0.0641, 0.0712, 0.5694], ["N", 0.0999, 0.1203, 0.4437], ["O", 0.3814, 0.6501, 0.6082], ["Ca", 0.1233, 0.0042, 0.9226], ["O", 0.6887, 0.2818, 0.7468], ["O", 0.5237, 0.0911, 0.7609], ["O", 0.8466, 0.9197, 0.7965], ["Ca", 0.9044, 0.0657, 0.8416], ["N", 0.7769, 0.5086, 0.9361], ["N", 0.0545, 0.2154, 0.7122], ["Si", 0.0204, 0.5456, 0.6], ["Si", 0.1678, 0.1552, 0.4907], ["Ca", 0.1015, 0.6727, 0.8556], ["O", 0.9169, 0.7812, 0.7369], ["Si", 0.7694, 0.3226, 0.7869], ["Ca", 0.4362, 0.1099, 0.8216], ["N", 0.2911, 0.8546, 0.8964], ["O", 0.4071, 0.7682, 0.9691], ["Si", 0.6881, 0.631, 0.4976], ["N", 0.5011, 0.8945, 0.846], ["Si", 0.3054, 0.402, 0.4796], ["Ca", 0.9653, 0.7176, 0.4964], ["O", 0.6802, 0.2816, 0.5804], ["O", 0.7502, 0.6631, 0.8716], ["Ca", 0.356, 0.9456, 0.5448]]}, "structure_after_r2scan": {"lattice_angstrom": [[11.106, 0.0, 0.0], [0.0, 11.106, 0.0], [0.0, 0.0, 32.581]], "sites_fractional": [["Si", 0.0033, 0.0087, 0.4213], ["Ge", 0.2067, 0.2134, 0.4133], ["Si", 0.0764, 0.504, 0.4389], ["Ge", 0.2227, 0.7503, 0.4345], ["Si", 0.5112, 0.0051, 0.436], ["Ge", 0.7094, 0.2372, 0.425], ["Si", 0.5141, 0.5036, 0.4314], ["Ge", 0.7864, 0.8071, 0.4319], ["Si", 0.1123, 0.3833, 0.3797], ["Ge", 0.3789, 0.1069, 0.3849], ["Si", 0.1263, 0.8776, 0.3822], ["Ge", 0.3786, 0.6314, 0.3901], ["Si", 0.6119, 0.3817, 0.382], ["Ge", 0.8699, 0.1326, 0.3841], ["Si", 0.6227, 0.8833, 0.3864], ["Ge", 0.873, 0.6478, 0.3843], ["Si", 0.9957, 0.2514, 0.3402], ["Ge", 0.2471, 0.9975, 0.3393], ["Si", 0.0063, 0.7535, 0.3406], ["Ge", 0.2544, 0.5063, 0.3425], ["Si", 0.4982, 0.2458, 0.3418], ["Ge", 0.7449, 0.0032, 0.3412], ["Si", 0.5021, 0.7495, 0.3438], ["Ge", 0.7503, 0.5025, 0.3428], ["Si", 0.1223, 0.125, 0.2983], ["Ge", 0.3778, 0.375, 0.2983], ["Si", 0.1223, 0.625, 0.2983], ["Ge", 0.3778, 0.875, 0.2983], ["Si", 0.6223, 0.125, 0.2983], ["Ge", 0.8778, 0.375, 0.2983], ["Si", 0.6223, 0.625, 0.2983], ["Ge", 0.8778, 0.875, 0.2983], ["Si", 0.0027, 0.0, 0.2557], ["Ge", 0.2472, 0.25, 0.2557], ["Si", 0.0027, 0.5, 0.2557], ["Ge", 0.2472, 0.75, 0.2557], ["Si", 0.5027, 0.0, 0.2557], ["Ge", 0.7472, 0.25, 0.2557], ["Si", 0.5027, 0.5, 0.2557], ["Ge", 0.7472, 0.75, 0.2557], ["Si", 0.1223, 0.375, 0.213], ["Ge", 0.3778, 0.125, 0.213], ["Si", 0.1223, 0.875, 0.213], ["Ge", 0.3778, 0.625, 0.213], ["Si", 0.6223, 0.375, 0.213], ["Ge", 0.8778, 0.125, 0.213], ["Si", 0.6223, 0.875, 0.213], ["Ge", 0.8778, 0.625, 0.213], ["Si", 0.0027, 0.25, 0.1704], ["Ge", 0.2472, 0.0, 0.1704], ["Si", 0.0027, 0.75, 0.1704], ["Ge", 0.2472, 0.5, 0.1704], ["Si", 0.5027, 0.25, 0.1704], ["Ge", 0.7472, 0.0, 0.1704], ["Si", 0.5027, 0.75, 0.1704], ["Ge", 0.7472, 0.5, 0.1704], ["Si", 0.1223, 0.125, 0.1278], ["Ge", 0.3778, 0.375, 0.1278], ["Si", 0.1223, 0.625, 0.1278], ["Ge", 0.3778, 0.875, 0.1278], ["Si", 0.6223, 0.125, 0.1278], ["Ge", 0.8778, 0.375, 0.1278], ["Si", 0.6223, 0.625, 0.1278], ["Ge", 0.8778, 0.875, 0.1278], ["Si", 0.0018, 0.9937, 0.0868], ["Ge", 0.2506, 0.2542, 0.0858], ["Si", 0.9999, 0.5034, 0.0821], ["Ge", 0.2552, 0.7374, 0.0857], ["Si", 0.5013, 0.9982, 0.0866], ["Ge", 0.7527, 0.2504, 0.0852], ["Si", 0.5058, 0.4919, 0.0836], ["Ge", 0.7481, 0.7503, 0.0824], ["Si", 0.1187, 0.3661, 0.0422], ["Ge", 0.3924, 0.1365, 0.0452], ["Si", 0.1254, 0.8642, 0.0478], ["Ge", 0.3714, 0.6017, 0.0399], ["Si", 0.6339, 0.374, 0.0395], ["Ge", 0.8738, 0.1128, 0.0448], ["Si", 0.6118, 0.8741, 0.0416], ["Ge", 0.8831, 0.6336, 0.0356], ["Si", 0.0148, 0.2195, 0.005], ["Ge", 0.2328, 0.0221, 0.0134], ["Si", 0.0461, 0.7358, 0.9949], ["Ge", 0.2211, 0.4891, 0.9881], ["Si", 0.5502, 0.2128, 0.0001], ["Ge", 0.7058, 0.0363, 0.0036], ["Si", 0.5004, 0.7271, 0.0027], ["Ge", 0.724, 0.528, 0.9901], ["O", 0.2231, 0.7589, 0.5561], ["O", 0.6937, 0.168, 0.6578], ["O", 0.7448, 0.0258, 0.598], ["N", 0.4477, 0.4259, 0.4675], ["Ca", 0.3869, 0.0297, 0.7024], ["Ca", 0.6927, 0.8048, 0.828], ["Ca", 0.3847, 0.6093, 0.5476], ["O", 0.8768, 0.4889, 0.6115], ["O", 0.0654, 0.4482, 0.5644], ["Si", 0.8124, 0.6294, 0.9079], ["O", 0.0805, 0.5374, 0.8053], ["Si", 0.0077, 0.2479, 0.7598], ["O", 0.8926, 0.3388, 0.77], ["Ca", 0.9307, 0.3752, 0.9129], ["O", 0.0624, 0.8904, 0.7814], ["Si", 0.5321, 0.2981, 0.5723], ["O", 0.3565, 0.2599, 0.887], ["N", 0.2609, 0.6323, 0.6898], ["O", 0.9081, 0.916, 0.4441], ["Si", 0.3648, 0.8805, 0.9375], ["O", 0.047, 0.7562, 0.6715], ["O", 0.038, 0.8384, 0.9619], ["Si", 0.1119, 0.6203, 0.6812], ["Si", 0.0938, 0.1557, 0.6687], ["O", 0.5049, 0.2381, 0.5266], ["O", 0.4778, 0.9392, 0.4783], ["O", 0.7, 0.9255, 0.8842], ["Si", 0.084, 0.7903, 0.5641], ["N", 0.2633, 0.77, 0.8145], ["O", 0.4625, 0.7756, 0.6676], ["O", 0.0104, 0.8513, 0.5283], ["O", 0.5726, 0.6652, 0.5275], ["O", 0.2791, 0.9039, 0.744], ["O", 0.6062, 0.6418, 0.9857], ["N", 0.7522, 0.7597, 0.4831], ["Ca", 0.1926, 0.3788, 0.7112], ["O", 0.2355, 0.4171, 0.8496], ["O", 0.2789, 0.4215, 0.5277], ["N", 0.6311, 0.3985, 0.6567], ["Si", 0.4911, 0.2436, 0.9074], ["O", 0.2469, 0.3223, 0.5964], ["Si", 0.4441, 0.4632, 0.7676], ["Si", 0.3048, 0.1979, 0.6192], ["Si", 0.5358, 0.2248, 0.7454], ["O", 0.9299, 0.9529, 0.8939], ["O", 0.9714, 0.4764, 0.4702], ["Ca", 0.6859, 0.5546, 0.588], ["O", 0.2056, 0.0333, 0.5122], ["Si", 0.3332, 0.715, 0.6537], ["Si", 0.1154, 0.8745, 0.6511], ["O", 0.2908, 0.4693, 0.7694], ["Si", 0.3323, 0.8665, 0.8489], ["O", 0.4983, 0.8552, 0.5856], ["O", 0.5125, 0.4411, 0.575], ["O", 0.0662, 0.8851, 0.6043], ["Si", 0.2101, 0.8911, 0.7875], ["Ca", 0.9306, 0.0056, 0.7291], ["Ca", 0.5932, 0.5171, 0.8516], ["O", 0.7406, 0.562, 0.7095], ["Si", 0.9274, 0.8262, 0.786], ["Si", 0.6818, 0.2263, 0.868], ["O", 0.2395, 0.4351, 0.9341], ["N", 0.4886, 0.499, 0.7196], ["O", 0.9175, 0.7205, 0.8184], ["O", 0.9448, 0.2917, 0.9715], ["O", 0.8161, 0.7636, 0.9306], ["Si", 0.2292, 0.3402, 0.8944], ["O", 0.1298, 0.318, 0.7781], ["O", 0.0992, 0.5452, 0.637], ["Si", 0.5576, 0.9715, 0.8853], ["Ca", 0.9043, 0.5631, 0.7683], ["N", 0.1027, 0.2477, 0.5259], ["O", 0.1152, 0.117, 0.9895], ["O", 0.4704, 0.3201, 0.7798], ["O", 0.1115, 0.2599, 0.8952], ["N", 0.2422, 0.1978, 0.6672], ["Si", 0.7142, 0.0241, 0.6475], ["O", 0.8109, 0.2191, 0.8878], ["O", 0.2706, 0.0814, 0.5934], ["O", 0.2848, 0.9759, 0.9643], ["O", 0.0786, 0.6518, 0.4334], ["N", 0.5904, 0.1335, 0.4477], ["O", 0.8793, 0.1733, 0.5515], ["O", 0.2701, 0.2495, 0.4679], ["Si", 0.172, 0.3504, 0.5539], ["Si", 0.6119, 0.1872, 0.4961], ["Si", 0.814, 0.905, 0.9189], ["O", 0.5843, 0.957, 0.6529], ["Si", 0.5674, 0.2551, 0.6584], ["O", 0.2564, 0.992, 0.8227], ["O", 0.7213, 0.281, 0.4816], ["Ca", 0.4065, 0.4525, 0.6408], ["O", 0.9842, 0.1267, 0.7835], ["Si", 0.7496, 0.1352, 0.5647], ["O", 0.2114, 0.4766, 0.4557], ["Si", 0.1813, 0.4384, 0.8037], ["N", 0.565, 0.1269, 0.8797], ["O", 0.0094, 0.1821, 0.6292], ["O", 0.2573, 0.8437, 0.6474], ["N", 0.4812, 0.2252, 0.6983], ["N", 0.4643, 0.2367, 0.6161], ["Ca", 0.6198, 0.871, 0.5268], ["O", 0.6712, 0.0804, 0.5256], ["O", 0.0881, 0.9989, 0.6763], ["O", 0.0418, 0.5384, 0.7135], ["N", 0.4919, 0.2542, 0.9566], ["O", 0.7762, 0.9888, 0.957], ["Si", 0.554, 0.8246, 0.6301], ["O", 0.5897, 0.3381, 0.8822], ["Ca", 0.8946, 0.3572, 0.5183], ["O", 0.4956, 0.9469, 0.9294], ["O", 0.0013, 0.668, 0.5755], ["O", 0.6694, 0.7355, 0.628], ["Ca", 0.8625, 0.3164, 0.6534], ["O", 0.7237, 0.4598, 0.8016], ["Si", 0.625, 0.4831, 0.6995], ["O", 0.4783, 0.5681, 0.7993], ["O", 0.8127, 0.9578, 0.6745], ["O", 0.7739, 0.5451, 0.5215], ["Ca", 0.8174, 0.7402, 0.6794], ["O", 0.6298, 0.5762, 0.4507], ["O", 0.7156, 0.223, 0.8183], ["Ca", 0.3532, 0.6958, 0.7544], ["O", 0.9442, 0.5835, 0.8929], ["O", 0.1236, 0.6176, 0.9809], ["Ca", 0.0506, 0.0741, 0.5685], ["N", 0.0957, 0.1194, 0.4443], ["O", 0.3684, 0.6306, 0.6152], ["Ca", 0.1074, 0.9929, 0.9253], ["O", 0.6766, 0.2812, 0.7444], ["O", 0.5065, 0.094, 0.7636], ["O", 0.832, 0.9328, 0.7967], ["Ca", 0.8966, 0.0796, 0.8419], ["N", 0.7696, 0.5107, 0.9388], ["N", 0.0214, 0.2274, 0.7086], ["Si", 0.0074, 0.5377, 0.5987], ["Si", 0.1641, 0.1539, 0.4916], ["Ca", 0.0866, 0.6756, 0.8569], ["O", 0.8919, 0.7783, 0.7407], ["Si", 0.7507, 0.3292, 0.7849], ["Ca", 0.4142, 0.1196, 0.8225], ["N", 0.2777, 0.8547, 0.8967], ["O", 0.4059, 0.7691, 0.9671], ["Si", 0.6786, 0.6276, 0.4953], ["N", 0.4831, 0.907, 0.8456], ["Si", 0.3101, 0.3944, 0.4791], ["Ca", 0.9426, 0.6796, 0.4989], ["O", 0.6777, 0.2607, 0.5778], ["O", 0.7151, 0.654, 0.8709], ["Ca", 0.3333, 0.9378, 0.5505]]}, "definitions": "The barrier for holes is the channel's valence edge less the insulator's, and that for electrons is the insulator's conduction edge less the channel's. By our own rule, the glass's valence edge passes over one filled level for every 20 anions, which in oxides usually puts it 0.2 to 0.7 eV under the highest, and with nitrogen can put it further. Its conduction edge passes over up to as many empty levels that are spread over fewer than ten atoms.", "notes_on_the_results": {"why_null": "Most of this design's stacks have no gap, so charge can cross their interfaces and pin the line-up. The mean barriers are left null, as are those of each stack with no gap."}, "run_times": ["r²SCAN and HSE06 on the channel's crystal in our DFT code (8 atoms): 40 s on 16 vCPUs (AMD EPYC).", "melt, quench and vibrations of the glass with PET-MAD, 6 runs (118 atoms): 1,782 to 1,885 s each on 4 vCPUs (AMD EPYC).", "r²SCAN relaxation of the glass in our DFT code, 6 runs (118 atoms): 143 to 249 s each on 16 vCPUs (AMD EPYC, Intel Xeon).", "levels of the glass in our DFT code, once with HSE06 and twice with dielectric-dependent PBE0, 6 runs (118 atoms): 214 to 504 s each on 16 vCPUs (AMD EPYC, Intel Xeon).", "melt and quench of the insulator on the channel with PET-MAD, 10 runs (238 atoms): 566 to 3,839 s each on 16 vCPUs (AMD EPYC, Intel Xeon).", "r²SCAN relaxation of the stack in our DFT code, 10 runs (238 atoms): 177 to 350 s each on 16 vCPUs (AMD EPYC, Intel Xeon)."]}